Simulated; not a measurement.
{"material": "HfO2 with Ca on 3.12% of the cation sites and Nb on 6.25% of the cation sites, stress-free", "series": ["Fluorite oxides with 1 Ca on cation sites and 2 Nb on cation sites, in a cell of 32 formula units, stress-free: the host changes", "HfO2 with 1 X on cation sites and 2 Nb on cation sites, in a cell of 32 formula units, stress-free: the element X changes", "HfO2 with n Ca on cation sites and 2n Nb on cation sites, in a cell of 32 formula units, stress-free: the number n changes"], "method": "Plane-wave PAW DFT in our DFT code, with static nuclei, in a neutral periodic cell of 32 formula units, Hf29Nb2CaO64. Structures were searched with the learned potential PET-MAD, which also proposed the steps, and relaxed on r²SCAN+rVV10's forces at the k-point (¼, ¼, ¼). Values in r²SCAN, PBEsol and LDA are each relaxed again in that functional, on its own lattice, and HSE06's are single points on the r²SCAN+rVV10 structures. Energies, gaps and charges are taken on four k-points that include Γ, after a search for lower electronic states, which also tries spin in the main method, and in the others if the gap is narrow. A gap is between the last filled and the first empty level there, a defect's included. The smooth cutoff is centred at 570 eV, or 510 eV in HSE06. The cell's edges are free and its angles held, but for the monoclinic phase's own. The polar phase's long axis is a, its polar and spacer layers alternate along b, and its polar axis is c. Space groups are those of the pure oxides. Each phase was tested for a plateau by relaxing its atoms further, towards 0.001 eV/Å, and then its cell if they moved, and any fall of over 0.5 meV per formula unit was kept. The cations are in one fixed quasi-random arrangement. Coordinations are Hoppe's effective ones, with their weighted bond lengths. The search for the tetragonal phase leans against forms in which Hf and Zr lose their eighth bond, and of two searches for a sevenfold phase, one that keeps it whole is preferred to one that half collapses. Two cells' levels are lined up by the mean electrostatic potential at their O atoms. There is no vibrational, surface or interface energy.", "known_errors": ["The checks against measurements give mean differences, for r²SCAN+rVV10 unless another method is named. Our marks were set beforehand. A value's is in brackets, and changes between compositions or stresses have to be within 50% of their size, with 80% going the right way.", "The polar phase's lattice constants, against measured ones of HfO2 with Ce, Y or Zr and of ZrO2: 0.6% off on 16 values (mark 1%). This met our marks.", "The HSE06 gap, against a film of Hf0.5Zr0.5O2: 6% too high on 1 value (mark 10%). This met our marks.", "The tetragonal phase's energy over the monoclinic's at 0 K, against the heats of that change in hot HfO2 and ZrO2: 28% too high on 2 values (mark 30%); the change is 98% off. This missed our marks.", "Whether the dopants with which one lab found a high remanent polarisation (Y, La, Sr, Ba, Nd, Sm and Er) favour polar over monoclinic HfO2, at 6.25%, more than those with a low one (Al, Ga, In, Mg, Co and Ni): 42 of 42 pairs go the right way. This met our marks. The order within either group wasn't tested.", "Which way HfO2's phases move with more Y, Sr, Ba, Mg or Ce, against experiment: 5 of 6 go the right way. This met our marks. The wrong one is Mg's.", "Other dopants weren't checked, nor the effects of vacancies or strain.", "VASP's r²SCAN+rVV10 differs by 6% on 23 energies (of 36 meV per formula unit on average).", "In undoped crystals, on 33 energies (of 47 meV per formula unit on average), the differences from the RPA are 6% for r²SCAN+rVV10, 33% for r²SCAN, 13% for PBEsol, 35% for LDA and 50% for HSE06.", "A doped cell's stress-free phases are searched twice, the second time harder. So a lower form may remain.", "Another quasi-random arrangement of the dopants changed 84 energies between phases by 24% on average, and 28 meV per formula unit at most."], "doubts": ["Some of these results are doubtful; see the notes after them."], "energy_over_the_polar_phase_meV_per_formula_unit": {"monoclinic (P2₁/c)": {"r²SCAN+rVV10": -40.6, "r²SCAN": -57.4, "PBEsol": -57.1, "LDA": -46.3, "HSE06": -65.2, "methods_agree_on_the_sign": "yes"}, "antipolar orthorhombic (Pbca)": {"r²SCAN+rVV10": -19.7, "r²SCAN": -15.7, "PBEsol": -16.7, "LDA": -18.7, "HSE06": -13.3, "methods_agree_on_the_sign": "yes"}, "tetragonal (P4₂/nmc)": {"r²SCAN+rVV10": 52.2, "r²SCAN": 52.4, "PBEsol": 47.9, "LDA": 45.1, "HSE06": 45.3, "methods_agree_on_the_sign": "yes"}, "non-polar orthorhombic (Pbcn)": {"r²SCAN+rVV10": 64.1, "r²SCAN": 18.9, "PBEsol": 60.1, "LDA": 121.1, "HSE06": -7.2, "methods_agree_on_the_sign": "no"}}, "lowest_of_these": {"r²SCAN+rVV10": "monoclinic", "r²SCAN": "monoclinic", "PBEsol": "monoclinic", "LDA": "monoclinic", "HSE06": "monoclinic"}, "r²SCAN+rVV10_over_the_polar_phase_in_two_other_quasi_random_arrangements_searched_once_meV_per_formula_unit": [{"monoclinic": -41.9, "antipolar": -19.8, "tetragonal": 47.0, "Pbcn": 51.8}, {"monoclinic": -43.3, "antipolar": -17.1, "tetragonal": 51.4, "Pbcn": 56.2}], "changes": {"from": "HfO2, stress-free", "the monoclinic (P2₁/c) phase's energy over the polar phase's, in meV per formula unit": {"r²SCAN+rVV10": 3.6, "r²SCAN": 4.3, "PBEsol": 3.7, "LDA": 3.3, "HSE06": 4.1, "methods_agree_on_the_sign": "yes"}, "the antipolar orthorhombic (Pbca) phase's energy over the polar phase's, in meV per formula unit": {"r²SCAN+rVV10": 0.1, "r²SCAN": 0.3, "PBEsol": 0.0, "LDA": -0.1, "HSE06": 0.1, "methods_agree_on_the_sign": "too close to tell"}, "the tetragonal (P4₂/nmc) phase's energy over the polar phase's, in meV per formula unit": {"r²SCAN+rVV10": -29.1, "r²SCAN": -30.3, "PBEsol": -27.4, "LDA": -23.2, "HSE06": -31.9, "methods_agree_on_the_sign": "yes"}, "the non-polar orthorhombic (Pbcn) phase's energy over the polar phase's, in meV per formula unit": {"r²SCAN+rVV10": -1.8, "r²SCAN": -1.5, "PBEsol": -2.5, "LDA": -1.9, "HSE06": -3.1, "methods_agree_on_the_sign": "too close to tell"}, "the polar phase's gap, in eV": {"r²SCAN+rVV10": -1.48, "r²SCAN": -1.47, "PBEsol": -1.29, "LDA": -1.26, "HSE06": -1.54, "methods_agree_on_the_sign": "yes"}, "the polar phase's last filled and first empty levels, in eV": {"HSE06": [0.09, -1.45]}}, "phases": {"polar orthorhombic (Pca2₁)": {"search": "PET-MAD relaxed 51 starts, of which 51 kept this phase, and r²SCAN+rVV10 refined 2.", "r²SCAN+rVV10": {"a_b_c_A": [5.234, 5.017, 5.046], "volume_per_cation_site_A3": 33.12, "by_element": {"Nb": {"coordination": 6.6, "bond_A": 2.048, "bader_charge_e": 2.88}, "Hf": {"coordination": 6.7, "bond_A": 2.13, "bader_charge_e": 2.73}, "Ca": {"coordination": 6.8, "bond_A": 2.291, "bader_charge_e": 1.58}, "O": {"coordination": 3.4, "bond_A": 2.125, "bader_charge_e": -1.35}}, "mean_anion_shifts_from_fluorite_A": {"tetragonal_along_a": 0.353, "polar_along_c": 0.288, "antipolar_along_c": 0.287}, "rms_shift_from_the_pure_phase_A": 0.07}, "r²SCAN": {"a_b_c_A": [5.251, 5.029, 5.063]}, "PBEsol": {"a_b_c_A": [5.231, 5.016, 5.044]}, "LDA": {"a_b_c_A": [5.184, 4.976, 4.999]}, "gap_eV": {"r²SCAN+rVV10": 3.5, "r²SCAN": 3.51, "PBEsol": 3.09, "LDA": 3.11, "HSE06": 4.6}}, "monoclinic (P2₁/c)": {"search": "PET-MAD relaxed 51 starts, of which 51 kept this phase, and r²SCAN+rVV10 refined 2.", "r²SCAN+rVV10": {"a_b_c_A": [5.257, 5.088, 5.186], "angles_deg": [90.0, 90.0, 99.2], "volume_per_cation_site_A3": 34.23, "by_element": {"Nb": {"coordination": 6.6, "bond_A": 2.046, "bader_charge_e": 2.88}, "Hf": {"coordination": 6.7, "bond_A": 2.125, "bader_charge_e": 2.72}, "Ca": {"coordination": 6.8, "bond_A": 2.282, "bader_charge_e": 1.57}, "O": {"coordination": 3.4, "bond_A": 2.122, "bader_charge_e": -1.35}}}, "r²SCAN": {"a_b_c_A": [5.294, 5.113, 5.183], "angles_deg": [90.0, 90.0, 99.4]}, "PBEsol": {"a_b_c_A": [5.272, 5.097, 5.175], "angles_deg": [90.0, 90.0, 99.6]}, "LDA": {"a_b_c_A": [5.212, 5.047, 5.142], "angles_deg": [90.0, 90.0, 99.5]}, "gap_eV": {"r²SCAN+rVV10": 3.48, "r²SCAN": 3.43, "PBEsol": 3.02, "LDA": 3.08, "HSE06": 4.57}, "last_filled_and_first_empty_levels'_shifts_from_the_polar_phase_eV": {"HSE06": [0.0, -0.03]}}, "antipolar orthorhombic (Pbca)": {"search": "PET-MAD relaxed 51 starts, of which 51 kept this phase, and r²SCAN+rVV10 refined 2.", "r²SCAN+rVV10": {"a_b_c_A": [5.22, 4.99, 5.051], "volume_per_cation_site_A3": 32.89, "by_element": {"Nb": {"coordination": 6.6, "bond_A": 2.049, "bader_charge_e": 2.88}, "Hf": {"coordination": 6.8, "bond_A": 2.132, "bader_charge_e": 2.73}, "Ca": {"coordination": 6.8, "bond_A": 2.294, "bader_charge_e": 1.58}, "O": {"coordination": 3.4, "bond_A": 2.126, "bader_charge_e": -1.35}}}, "r²SCAN": {"a_b_c_A": [5.23, 5.005, 5.066]}, "PBEsol": {"a_b_c_A": [5.218, 4.989, 5.049]}, "LDA": {"a_b_c_A": [5.177, 4.947, 5.003]}, "gap_eV": {"r²SCAN+rVV10": 3.57, "r²SCAN": 3.55, "PBEsol": 3.16, "LDA": 3.19, "HSE06": 4.68}, "last_filled_and_first_empty_levels'_shifts_from_the_polar_phase_eV": {"HSE06": [-0.07, 0.01]}}, "tetragonal (P4₂/nmc)": {"search": "PET-MAD relaxed 67 starts, of which 67 kept this phase, and r²SCAN+rVV10 refined 10.", "r²SCAN+rVV10": {"a_b_c_A": [5.139, 5.08, 5.073], "volume_per_cation_site_A3": 33.11, "by_element": {"Nb": {"coordination": 5.4, "bond_A": 1.967, "bader_charge_e": 2.87}, "Hf": {"coordination": 6.8, "bond_A": 2.139, "bader_charge_e": 2.74}, "Ca": {"coordination": 7.9, "bond_A": 2.356, "bader_charge_e": 1.59}, "O": {"coordination": 3.3, "bond_A": 2.131, "bader_charge_e": -1.36}}, "rms_shift_from_the_pure_phase_A": 0.31, "share_of_Hf_and_Zr_with_eight_bonds_of_those_that_vacancies_allow": 0.34}, "r²SCAN": {"a_b_c_A": [5.163, 5.089, 5.083]}, "PBEsol": {"a_b_c_A": [5.134, 5.078, 5.07]}, "LDA": {"a_b_c_A": [5.082, 5.037, 5.029]}, "gap_eV": {"r²SCAN+rVV10": 3.72, "r²SCAN": 3.74, "PBEsol": 3.29, "LDA": 3.3, "HSE06": 4.85}, "last_filled_and_first_empty_levels'_shifts_from_the_polar_phase_eV": {"HSE06": [-0.07, 0.18]}}, "non-polar orthorhombic (Pbcn)": {"search": "PET-MAD relaxed 51 starts, of which 51 kept this phase, and r²SCAN+rVV10 refined 2.", "r²SCAN+rVV10": {"a_b_c_A": [5.72, 4.902, 5.204], "volume_per_cation_site_A3": 36.48, "by_element": {"Nb": {"coordination": 5.5, "bond_A": 1.985, "bader_charge_e": 2.9}, "Hf": {"coordination": 5.8, "bond_A": 2.078, "bader_charge_e": 2.74}, "Ca": {"coordination": 5.9, "bond_A": 2.258, "bader_charge_e": 1.59}, "O": {"coordination": 2.9, "bond_A": 2.074, "bader_charge_e": -1.36}}}, "r²SCAN": {"a_b_c_A": [5.747, 4.906, 5.222]}, "PBEsol": {"a_b_c_A": [5.724, 4.904, 5.2]}, "LDA": {"a_b_c_A": [5.647, 4.883, 5.146]}, "gap_eV": {"r²SCAN+rVV10": 4.05, "r²SCAN": 4.04, "PBEsol": 3.63, "LDA": 3.67, "HSE06": 5.15}, "last_filled_and_first_empty_levels'_shifts_from_the_polar_phase_eV": {"HSE06": [-0.33, 0.22]}}}, "r²SCAN+rVV10_structure_of_the_polar_phase": {"cell_A": [[10.468, 0.0, 0.0], [0.0, 10.033, 0.0], [0.0, 0.0, 10.092]], "fractional_positions": {"Nb": "0.0171 0.0080 0.0004; 0.5156 0.5118 0.4963", "Hf": "0.0160 0.0097 0.5003; 0.9845 0.2422 0.2489; 0.9807 0.2436 0.7515; 0.0174 0.5091 0.0016; 0.0181 0.5101 0.4994; 0.9857 0.7387 0.2487; 0.9860 0.7394 0.7479; 0.2352 0.0103 0.2511; 0.2337 0.0073 0.7513; 0.2685 0.2433 0.0031; 0.2641 0.2421 0.5041; 0.2321 0.5072 0.7493; 0.2648 0.7378 0.0036; 0.2657 0.7409 0.4972; 0.5163 0.0071 0.9976; 0.5156 0.0110 0.4999; 0.4844 0.2387 0.2451; 0.4833 0.2425 0.7499; 0.5149 0.5098 0.0007; 0.4833 0.7424 0.2505; 0.4819 0.7412 0.7503; 0.7339 0.0071 0.2503; 0.7329 0.0085 0.7491; 0.7652 0.2420 0.9988; 0.7660 0.2413 0.4990; 0.7351 0.5069 0.2496; 0.7331 0.5104 0.7496; 0.7640 0.7406 0.0029; 0.7683 0.7427 0.5000", "Ca": "0.2367 0.5063 0.2520", "O": "0.1332 0.1409 0.1227; 0.1167 0.1475 0.3759; 0.1327 0.1465 0.6288; 0.1087 0.1379 0.8789; 0.0577 0.4040 0.1714; 0.1809 0.4097 0.4534; 0.0599 0.4146 0.6883; 0.1831 0.4087 0.9293; 0.1212 0.6561 0.1185; 0.1146 0.6528 0.3807; 0.1334 0.6466 0.6265; 0.1176 0.6461 0.8732; 0.0620 0.9165 0.1773; 0.1839 0.9139 0.4323; 0.0654 0.9115 0.6825; 0.1812 0.9140 0.9377; 0.3850 0.0942 0.1246; 0.3683 0.1119 0.3752; 0.3826 0.1036 0.6262; 0.3652 0.1067 0.8748; 0.3225 0.3242 0.1761; 0.4376 0.3498 0.4365; 0.3147 0.3360 0.6864; 0.4364 0.3395 0.9302; 0.3907 0.6159 0.1193; 0.3814 0.6073 0.3845; 0.3860 0.6014 0.6238; 0.3651 0.6039 0.8734; 0.3120 0.8375 0.1866; 0.4314 0.8452 0.4296; 0.3139 0.8375 0.6813; 0.4302 0.8415 0.9277; 0.6334 0.1431 0.1242; 0.6178 0.1469 0.3758; 0.6321 0.1463 0.6251; 0.6173 0.1447 0.8742; 0.5659 0.4116 0.1817; 0.6797 0.4156 0.4368; 0.5622 0.4149 0.6755; 0.6836 0.4113 0.9286; 0.6360 0.6445 0.1269; 0.6168 0.6424 0.3773; 0.6311 0.6447 0.6227; 0.6152 0.6457 0.8753; 0.5678 0.9086 0.1782; 0.6820 0.9097 0.4294; 0.5659 0.9104 0.6805; 0.6850 0.9090 0.9295; 0.8876 0.1021 0.1206; 0.8662 0.1042 0.3743; 0.8814 0.1066 0.6248; 0.8677 0.1013 0.8770; 0.8101 0.3330 0.1833; 0.9298 0.3420 0.4287; 0.8123 0.3392 0.6816; 0.9295 0.3403 0.9292; 0.8795 0.6015 0.1253; 0.8665 0.6069 0.3742; 0.8824 0.6055 0.6250; 0.8660 0.6123 0.8749; 0.8165 0.8387 0.1817; 0.9327 0.8424 0.4321; 0.8166 0.8392 0.6824; 0.9387 0.8486 0.9365"}}, "notes_on_the_results": {"doubts": ["The cell that is listed as tetragonal is so only on average. It has distorted with the cell's own period, and only 34% of the Hf and Zr that could have eight bonds keep them. An undistorted tetragonal phase would lie higher."]}, "run_times": ["one phase's search with PET-MAD, and its r²SCAN+rVV10 relaxations in our DFT code, 20 runs (96 atoms): 118 to 825 s each on 8 vCPUs (AMD EPYC, AMD EPYC 9755, Intel Xeon).", "tighter r²SCAN+rVV10 relaxations of the phases in our DFT code, 15 runs (96 atoms): 59 to 122 s each on 8 vCPUs (AMD EPYC 9755).", "r²SCAN+rVV10 single points in our DFT code, with a search for lower electronic states and Bader charges (96 atoms): 2,034 s on 8 vCPUs (AMD EPYC 9755).", "the phases, bands and saddle relaxed again in r²SCAN, in our DFT code, with steps from PET-MAD (96 atoms): 2,378 s on 8 vCPUs (AMD EPYC 9755).", "tighter r²SCAN relaxations of the phases in our DFT code (96 atoms): 518 s on 8 vCPUs (AMD EPYC 9755).", "r²SCAN single points in our DFT code, with a search for lower electronic states (96 atoms): 915 s on 8 vCPUs (AMD EPYC 9755).", "the phases, bands and saddle relaxed again in PBEsol, in our DFT code, with steps from PET-MAD (96 atoms): 1,643 s on 8 vCPUs (AMD EPYC 9755).", "tighter PBEsol relaxations of the phases in our DFT code (96 atoms): 260 s on 8 vCPUs (AMD EPYC 9755).", "PBEsol single points in our DFT code, with a search for lower electronic states (96 atoms): 349 s on 8 vCPUs (AMD EPYC 9755).", "the phases, bands and saddle relaxed again in LDA, in our DFT code, with steps from PET-MAD (96 atoms): 1,770 s on 8 vCPUs (AMD EPYC 9755).", "tighter LDA relaxations of the phases in our DFT code (96 atoms): 242 s on 8 vCPUs (AMD EPYC 9755).", "LDA single points in our DFT code, with a search for lower electronic states (96 atoms): 298 s on 8 vCPUs (AMD EPYC 9755).", "HSE06 single points in our DFT code, with a search for lower electronic states, 2 runs (96 atoms): 81 to 85 s each on one H100.", "r²SCAN+rVV10 single points in our DFT code, with a search for lower electronic states, 3 runs (96 atoms): 262 to 347 s each on 8 vCPUs (AMD EPYC 9755)."]}